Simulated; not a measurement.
{"formula": "KFe(SO4)2", "space_group": "C2/m", "property": "refractive index and optical absorption", "method": {"name": "r²SCAN+U by independent particles, moved to HSE06's gap, without excitons, local fields, phonons or spin–orbit coupling", "program": "dft", "known_error": "We have no test on magnets, and in our tests on 54 other crystals with direct gaps over 1.2 eV, it missed the refractive index measured below the gap by 3% on average."}, "notes": ["In a magnet one shift for all transitions is crude, and those within an ion's own shell, which colour many such crystals, are missing.", "The onsets share the error of HSE06's gap. In our tests on 44 magnetic insulators of 3d metals, HSE06 missed the measured gap, mostly an edge of absorption, by 0.7 eV on average, and was usually too wide.", "The remaining notes are on the crystal's structure and ground state.", "In our tests on oxides, the gap in r²SCAN with a U missed measured ones by 0.5 eV on average, and was about as often too wide as too narrow.", "r²SCAN+U can choose the wrong magnetic order, or give one to a crystal that really has none."], "values": {"refractive_index_at_long_wavelengths": 1.68, "electronic_permittivity": 2.81, "refractive_index_at_589_nm": 1.72, "refractive_index_at_589_nm_by_polarisation": {"at 8° from c": 1.71, "at 6° from b": 1.72, "nearly perpendicular to the bc plane": 1.73}, "birefringence_at_long_wavelengths": 0.011, "birefringence_at_589_nm": 0.02, "abbe_number": 20, "onset_of_direct_absorption_at_1_per_μm_eV": 3.79, "onset_above_band_gap_eV": 0.12, "onset_of_direct_absorption_at_10_per_μm_eV": 3.93, "direct_absorption_at_589_nm_per_μm": 0, "efficiency_of_an_ideal_solar_cell_0.5_μm_thick_by_direct_absorption_percent": 0.4}, "measured": ["Measured: refractive index 1.684 (yavapaiite, at 589 nm, middle principal value).", "Measured: refractive index 1.593 (yavapaiite, at 589 nm, least principal value)."], "structure": {"cell": {"a": 8.153, "b": 5.19, "c": 7.867, "beta": 95.31}, "sites": [["K", "2a", 0, 0, 0], ["Fe", "2c", 0, 0, 0.5], ["S", "4i", 0.372, 0, 0.7025], ["O", "4i", 0.2398, 0, 0.5605], ["O", "4i", 0.3128, 0, 0.8702], ["O", "8j", 0.0232, 0.2676, 0.317]], "relaxed_in": "r²SCAN+U (U = 2.5 eV on Fe)", "starting_structure": "a measured one from the Crystallography Open Database"}, "ground_state": {"method": "r²SCAN+U", "program": "dft", "energy_above_hull_meV_per_atom": 0, "magnetic_order": "antiferromagnetic"}, "notes_on_the_results": {"notes": ["Every transition is moved up by 1.12 eV, which makes the least direct gap 3.68 eV, as in HSE06. That is also its band gap, to within 0.02 eV.", "The transition across r²SCAN+U's least direct gap is forbidden or nearly so: its Kane energy 2|p|²/m is under 0.01 eV. No transition at that point up to 3.0 eV higher has a mean Kane energy of 1 eV.", "The polarisations' onsets lie close together: their spread, from where one reaches 1 per μm to where all do, is 0.06 eV.", "Up to 11 eV, the mean ε₂, smoothed, has peaks of 2.4 at 4.2 eV, 1.5 at 5.3 eV, 1.3 at 6.9 eV and 0.55 at 7.7 eV."]}, "run_times": {"this_property": ["HSE06 single point with band energies (24 atoms, 30 k-points, bands at 6 k-points, spin-polarised): 75 s on 16 vCPUs (AMD EPYC).", "r²SCAN+U single point with independent-particle optics, 2 runs (24 atoms, 128 k-points, spin-polarised): 59 s (1 k-point for the optics, 48 empty bands) and 26 min (82 empty bands) on 16 vCPUs (AMD EPYC).", "Together these used 7.5 vCPU-hours."]}}